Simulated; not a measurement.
{"formula": "V6Cr5Ge", "space_group": "Immm", "property": "relaxed structure and formation energy", "method": {"name": "r²SCAN", "program": "dft", "known_error": "On magnetic metals in our tests, it missed measured formation enthalpies by 0.08 eV per atom and volumes by 2% on average. Its competing phases and elements may have used any of our builds. Put on one zero, their energies agreed within 0.13 meV per atom in nine of ten, but about one magnetic run in fifty ended in another state."}, "notes": ["A learned potential took the relaxation's first steps, and DFT finished it. No distortion of lower symmetry was looked for, except any that an order of spins or orbitals brings, so the crystal may be unstable against one.", "The hull is built from a list of measured and predicted phases of these elements, in the same method. Most of those were relaxed by a learned potential and then loosely by DFT, which in a few left the potential's cell as it was.", "In our tests the cohesive energies of 22 transition metals missed by 0.4 eV per atom on average, and a compound carries its elements' errors in proportion.", "The states at the Fermi level are averaged over about 0.1 eV.", "A label such as V1 counts that element's sites, in the structure's order.", "The formation energy is relative to bcc V, antiferromagnetic bcc Cr and diamond Ge.", "Our list of phases has no other structure of this formula, so none was compared.", "r²SCAN puts the magnetic metals Cr, Fe and Co too low in energy beside many of their compounds, so one that has been made can seem unstable, most of all where that element is among its competing phases. In our tests, the formation energies of CoSb, Co₂P, Zr₂Co, HfCo₂, FeGe, FeSi and Cr₃Si lay about 0.1 to 0.2 eV per atom above measured ones, but those of Pt's alloys with Cr or Fe (CrPt₃, FePt, FePt₃ and Fe₃Pt) lay about as far below.", "r²SCAN can give a metal moments that are too large, or that the real one lacks, and can choose the wrong order."], "structure": {"cell": {"a": 4.16, "b": 5.934, "c": 12.502}, "sites": [["V", "4g", 0, 0.236, 0], ["V", "8l", 0, 0.2549, 0.3302], ["Cr", "2b", 0, 0.5, 0.5], ["Cr", "4i", 0, 0, 0.1685], ["Cr", "4j", 0.5, 0, 0.339], ["Ge", "2c", 0.5, 0.5, 0]], "relaxed_in": "r²SCAN", "before_relaxation": {"source": "a calculated one from the Alexandria database", "space_group": "Immm", "cell": {"a": 4.135, "b": 5.879, "c": 12.428}, "sites": [["V", "4g", 0, 0.2362, 0], ["V", "8l", 0, 0.2549, 0.3297], ["Cr", "2b", 0, 0.5, 0.5], ["Cr", "4i", 0, 0, 0.169], ["Cr", "4j", 0.5, 0, 0.3388], ["Ge", "2c", 0.5, 0.5, 0]]}}, "values": {"formation_energy_eV_per_atom": -0.063, "energy_above_hull_meV_per_atom": 71, "cohesive_energy_eV_per_atom": 4.18, "band_gap_eV": 0.0, "states_at_fermi_level_per_eV_per_atom": 0.75, "unenhanced_sommerfeld_coefficient_mJ_per_K2_per_mol_of_atoms": 1.76, "density_g_per_cm3": 6.87, "volume_Å3_per_atom": 12.86, "magnetic_order": "ferrimagnetic", "kind_of_order_is_decided_in_this_method": true, "net_moment_μB_per_formula_unit": 0.59, "dimensions_of_bonding": 3, "is_polar": false, "nearest_neighbours_Å": {"V–Cr": 2.51, "V–Ge": 2.6}, "neighbours": {"V1": "6 Cr (2 at 2.51, 2 at 2.53 and 2 at 2.55 Å), 2 Ge at 2.60 Å and 6 V (1 at 2.80, 4 at 2.97 and 1 at 3.13 Å)", "V2": "7 Cr (1 at 2.52, 2 at 2.54 and 4 at 2.57 Å), 1 Ge at 2.61 Å and 6 V at 2.89 to 3.03 Å", "Cr1": "8 V (4 at 2.51 and 4 at 2.57 Å), 4 Cr at 2.96 Å and 2 Ge at 2.97 Å", "Cr2": "8 V (2 at 2.52, 2 at 2.53 and 4 at 2.54 Å) and 6 Cr (2 at 2.96, 2 at 2.97 and 2 at 2.98 Å)", "Cr3": "8 V (2 at 2.55 and 6 at 2.57 Å), 2 Ge at 2.89 Å and 4 Cr (2 at 2.97 and 2 at 2.98 Å)", "Ge": "8 V (4 at 2.60 and 4 at 2.61 Å) and 6 Cr (4 at 2.89 and 2 at 2.97 Å)"}, "lowest_mixture_of_other_formulas": [{"formula": "V7Ge", "space_group": "Pm-3", "share_of_atoms": 0.5, "formation_energy_eV_per_atom": -0.205, "structure_is_by_analogy": true}, {"formula": "Cr", "share_of_atoms": 0.417}, {"formula": "V3Ge", "space_group": "Pm-3n", "share_of_atoms": 0.083, "formation_energy_eV_per_atom": -0.384, "structure_is_from": "the Materials Project"}], "energy_above_that_mixture_meV_per_atom": 71}, "run_times": {"relaxation_and_ground_state": ["The learned potential PET-OMat, first guess at the structure, which DFT may not use (12 atoms): 7 s on 4 vCPUs (AMD EPYC).", "r²SCAN single point (12 atoms, 64 k-points, spin-polarised): 59 s on 4 vCPUs (AMD EPYC).", "r²SCAN single point (12 atoms, 243 k-points, spin-polarised, light settings): 37 s on 16 vCPUs (Intel Xeon).", "r²SCAN relaxation, 4 runs (spin-polarised): from 21 s (12 atoms, 243 k-points, 7 steps) to 85 s (24 atoms, 150 k-points, 8 steps) on 16 vCPUs (AMD EPYC), summing to 3.2 min.", "r²SCAN single point (12 atoms, 320 k-points, light settings): 15 s on 4 vCPUs (AMD EPYC).", "r²SCAN single point, 92 runs (spin-polarised): from 8 s (12 atoms, 243 k-points, light settings) to 44 s (12 atoms, 320 k-points, light settings) on 16 vCPUs, summing to 33 min.", "r²SCAN single point with band energies (12 atoms, 560 k-points, bands at 249 k-points, spin-polarised): 32 s on 16 vCPUs (AMD EPYC).", "Together these used 9.9 vCPU-hours."]}}